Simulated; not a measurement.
{"formula": "MoN2", "space_group": "P6_3/mmc", "property": "spin–orbit splittings at the band edges", "method": {"name": "r²SCAN with spin–orbit coupling", "program": "dft", "known_error": "In our tests on 11 semiconductors with no atom heavier than tellurium, r²SCAN's split-off energies were typically 5% under the measured ones (in Carrier and Wei, arXiv:cond-mat/0403409), while its gaps are usually too narrow, and its spin splittings have had only one test against measurement (Sakano et al., arXiv:1205.3005)."}, "notes": ["The bands, and so the gap, were made self-consistent with spin–orbit coupling, with no atom moved.", "The crystal has an inversion, which with time reversal keeps every level twofold, so no band's spins are split.", "The remaining notes are on the crystal's structure and ground state.", "The gap in r²SCAN is typically 20 to 30% too narrow, by our tests."], "values": {"r²SCAN_gap_without_the_coupling_eV": 1.24, "r²SCAN_gap_with_the_coupling_eV": 1.13, "valence_top_at": "H", "conduction_bottom_at": "Γ", "valence_spin_splitting_meV": 0, "valence_spin_splitting_coefficient_α_eV_Å": 0, "conduction_spin_splitting_meV": 0, "conduction_spin_splitting_coefficient_α_eV_Å": 0}, "structure": {"cell": {"a": 2.912, "c": 7.715}, "sites": [["Mo", "2c", "1/3", "2/3", 0.25], ["N", "4e", 0, 0, 0.0893]], "relaxed_in": "r²SCAN", "starting_structure": "a calculated one from the Open Quantum Materials Database"}, "ground_state": {"method": "r²SCAN", "program": "dft", "energy_above_hull_meV_per_atom": 32, "magnetic_order": "none"}, "notes_on_the_results": {"notes": ["Without the coupling, neither edge is a threefold level that lies clear of the other bands, so no split-off energy is given."]}, "run_times": {"this_property": ["r²SCAN+SOC single point with band energies (6 atoms, 192 k-points, with a search for the band edges over many further k-points): 5 s on 16 vCPUs (AMD EPYC)."]}}